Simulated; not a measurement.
{"formula": "KHF2", "space_group": "I4/mcm", "property": "the optical frequencies, with the atoms that move in each", "method": {"name": "lattice dynamics at Γ, starting from the crystal as relaxed in vdW-DF3-opt2", "program": "VASP 6.6.1", "run_in": "vdW-DF3-opt2", "as_run": ["VASP calculated the vibrations at Γ from displacements in vdW-DF3-opt2, for the relaxed crystal."], "in_general": "The harmonic frequencies at the zone centre of the primitive cell are calculated in the ground state's own method and magnetic order, for a metal or an insulator. They leave out the longitudinal shift, anharmonicity and the rest of the zone, so they can't show that a crystal is stable. Against 15 or more crystals' measurements, r²SCAN's and HSE06's highest frequency was typically 2 or 3% off, more if soft. Our DFT code gives the force constants, or VASP the forces on displaced atoms, from which our own scripts take them. The scripts impose the crystal's symmetry and the acoustic sum rule, and find the modes."}, "notes": ["VASP calculated the vibrations at Γ from displacements in vdW-DF3-opt2, for the relaxed crystal."], "structure": {"cell": {"a": 5.626, "c": 6.707}, "sites": [["K", "4a", 0, 0, 0.25], ["H", "4d", 0, 0.5, 0], ["F", "8h", 0.1446, 0.6446, 0]], "relaxed_in": "vdW-DF3-opt2", "starting_structure": "a measured one from the Crystallography Open Database"}, "values": {"lowest_optical_vibration_at_Γ_in_cm⁻¹": 100, "highest_vibration_at_Γ_without_the_longitudinal_shift_in_cm⁻¹": 1477}, "notes_on_the_results": {"notes": ["Optical vibrations at Γ in cm⁻¹, each with the element that has the largest share of its kinetic energy: 100 (×2, 55% K), 123 (97% F), 140 (×2, 67% F), 149 (63% K), 155 (100% F), 156 (×2, 55% F), 165 (50% K), 192 (×2, 80% F), 213 (63% F), 617 (100% F), 626 (100% F), 1183 (×2, 97% H), 1185 (98% H), 1239 (97% H), 1477 (×2, 98% H). In a polar crystal these are the transverse frequencies.", "Each element's frequency in cm⁻¹, if one of its atoms moved in every primitive cell, all in step, with the other atoms held, as a root mean square over sites and directions: K 132, H 1282 and F 319. The root mean square of all the frequencies at Γ, with the three acoustic ones as zero, is 683 cm⁻¹."]}, "run_times": {"this_calculation": ["VASP, vdW-DF3-opt2 forces in one displaced cell for Γ phonons, 7 runs (8 atoms, 5×5×5 k-mesh): 30 to 71 s each on 16 vCPUs, summing to 6.0 min."]}}